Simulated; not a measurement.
{"formula": "EuOI", "space_group": "P4/nmm", "property": "band gap", "method": {"name": "HSE06, without phonons or spin–orbit coupling", "program": "dft", "known_error": "We have no test on trivalent europium, whose empty 4f level may set the gap, and in our tests on three chalcogenides of divalent europium, whose gaps start from 4f levels, HSE06 was 1 to 1.5 eV narrower than the measured gap."}, "notes": ["The least direct gap is taken within one spin.", "Spin–orbit coupling, which is left out, may narrow this gap.", "In our tests on 207 iodides, it took 0.2 eV off the gap in the median, and up to 0.5.", "HSE06's band edges were sought on its k-mesh, at points where the ground state's bands lie at or near their edges, and where its own levels pointed to a narrower gap. So a place that symmetry doesn't fix is usually taken from those bands, and is only rough.", "HSE06 with spin–orbit coupling isn't set up here for magnets.", "Coordinates of k are in the reciprocal axes of the conventional cell.", "The remaining notes are on the crystal's structure and ground state.", "r²SCAN can make the volume of a compound of divalent Eu 5% too small. It also binds trivalent Eu too weakly, by about 0.6 eV for each Eu atom beyond its usual error, in our test against measurement."], "caution": "The crystal's structure or ground state is in some doubt; see the notes after the results.", "values": {"band_gap_eV": 1.34, "gap_type": "indirect", "valence_top_at": "near k = (0.29, 0, 0)", "conduction_bottom_at": "Z", "least_direct_gap_eV": 1.41, "least_direct_gap_at": "Γ"}, "structure": {"origin_choice": 2, "cell": {"a": 3.98, "c": 9.267}, "sites": [["Eu", "2c", 0.25, 0.25, 0.1236], ["O", "2a", 0.75, 0.25, 0], ["I", "2c", 0.25, 0.25, 0.6694]], "relaxed_in": "r²SCAN+rVV10", "starting_structure": "a measured one from the Crystallography Open Database"}, "ground_state": {"method": "r²SCAN+rVV10", "program": "dft", "energy_above_hull_meV_per_atom": 0, "band_gap_eV": 0.0, "band_gap_with_spin_orbit_eV": 0.0, "magnetic_order": "ferromagnetic"}, "notes_on_the_results": {"notes": ["Both edges belong to the majority spin.", "The structure was relaxed as a metal's, since r²SCAN+rVV10 leaves it no gap.", "The remaining notes are on the crystal's structure and ground state.", "Its Eu has a moment of about 6 μB, which marks it as trivalent, or nearly so. The real trivalent ion has no moment in its ground state, since its orbital moment, which is left out here, cancels its spin. r²SCAN+rVV10 also puts its one empty majority-spin 4f level at or just above the Fermi level, which closes any real gap or makes it far too narrow.", "r²SCAN puts europium's filled 4f states too high, which often closes a gap, and then makes its magnetic order unreliable. In that functional the crystal's electrons nearly fill whole bands, so the real one may well be a semiconductor.", "Spin–orbit coupling takes the ground state's density of states at the Fermi level from 0.68 to 0.99 per eV per atom. So large a change may come from a sharp peak, and is then unreliable.", "r²SCAN+rVV10 can choose the wrong magnetic order in a metal."]}, "run_times": {"this_property": ["HSE06 single point with band energies (6 atoms, 147 k-points, bands at 14 k-points, spin-polarised): 63 s on 16 vCPUs (AMD EPYC)."]}}